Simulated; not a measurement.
{"formula": "LiAcPuO5", "space_group": "C2/c", "property": "magnetic ground state among collinear orders", "method": {"name": "r²SCAN+U (U = 1 eV on Pu)", "program": "dft", "known_error": "Our tests don't give its error for the magnetic order of a compound of Np or Pu, and it can choose the wrong order, or give one to a crystal that really has none."}, "notes": ["The moments are spins alone, and a site's is that within a sphere whose radius is about 0.4 of its atom's shortest bond.", "A label such as O1 counts that element's sites, in the structure's order.", "The values with spin–orbit coupling rest on a further run, with no atom moved and the spins started along c. All the others leave it out. A small change in an actinide's spin doesn't show that the coupling matters little.", "The moments on plutonium are the spins alone, without the orbital moment, which opposes the spin and is usually as large or larger. The real moments on plutonium, and their order, may be quite different, or they may vanish.", "With spin–orbit coupling a gap in r²SCAN+U is usually too narrow, so it needn't be nearer the real one than the gap without."], "caution": "Some of these results are doubtful; see the notes after them.", "structure": {"cell": {"a": 7.075, "b": 9.717, "c": 8.088, "beta": 116.59}, "sites": [["Li", "4e", 0, 0.0587, 0.25], ["Ac", "4e", 0, 0.4268, 0.25], ["Pu", "4c", 0.25, 0.25, 0], ["O", "4e", 0, 0.678, 0.25], ["O", "8f", 0.0486, 0.2057, 0.095], ["O", "8f", 0.2384, 0.4527, 0.0861]], "relaxed_in": "r²SCAN+U (U = 1 eV on Pu)", "starting_structure": "a calculated one from the Alexandria database"}, "values": {"magnetic_order": "antiferromagnetic", "kind_of_order_is_decided_in_this_method": true, "net_moment_μB_per_formula_unit": 0.0, "site_moments_μB": {"Pu": [2.0, -2.0], "O1": [0.04, -0.04], "O2": [0.12, -0.12], "O3": [0.08, -0.08]}, "with_spin_orbit": {"sizes_of_spin_moments_μB": {"Pu": 1.84}}, "without_it_on_the_same_k_points": {"sizes_of_spin_moments_μB": {"Pu": 2.0}}, "list_of_orders": [{"order": "the ground state's order (spins opposed in none of the Pu–Pu pairs at 4.01 Å and half at 6.01 Å)", "energy_meV_per_magnetic_atom": -1.1}, {"order": "parallel spins", "energy_meV_per_magnetic_atom": 0}, {"order": "spins opposed in none of the Pu–Pu pairs at 4.01 Å and all at 6.01 Å", "energy_meV_per_magnetic_atom": 0.1}, {"order": "spins opposed in half of the Pu–Pu pairs at 4.01 Å and all at 6.01 Å", "energy_meV_per_magnetic_atom": 3.5}, {"order": "spins opposed in all of the Pu–Pu pairs at 4.01 Å and all at 6.01 Å", "energy_meV_per_magnetic_atom": 6.4}]}, "ground_state": {"method": "r²SCAN+U", "program": "dft", "energy_above_hull_meV_per_atom": 51}, "notes_on_the_results": {"notes": ["By their coarse meshes of k-points, the list's energies can be several meV off.", "Spins are parallel out to 4.01 Å, and opposed in half of the Pu–Pu pairs at 6.01 Å and in half at 6.32 Å. The spins form alternating (1 1 −1) layers, 5.3 Å apart. The pairs that O bridges at over 140° are Pu–O–Pu at 4.01 Å (141°), all parallel.", "This is the lowest state found from nine collinear starts. The list's distances and energies, per Pu, are from rougher runs with fewer k-points, on the structure relaxed from parallel spins. With the full k-points, and relaxed only where that promised a gain, this state lies 1.1 meV per Pu below parallel spins. Relaxing this order promised next to no gain, so its structure is the one to which the parallel start relaxed. The list leaves out further states, from +3.7 up.", "The electrons with a U may settle in several states, and this is the lowest that a search found in this cell.", "The ground state's band edges weren't searched for again with spin–orbit coupling, so its gap with that may be too wide."]}}